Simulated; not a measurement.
{"formula": "BiRhGeO6", "space_group": "P-31c", "property": "surface energy and work function", "of": {"face": "(1 0 -1 0)", "termination": "half a plane of Bi2O4, with RhGe at 1.46 Å beneath it as cut"}, "method": {"name": "r²SCAN on a slab", "program": "dft", "known_error": "In our r²SCAN tests on four faces of Fe and Ni, work functions were 0.25 to 1.0 eV too low, and Fe's mean surface energy matched measurement; other magnets' are untested."}, "notes": ["The slab was started in the crystal's magnetic order, and no other was tried at the face.", "The surface stress is rough: in our test on one face of a metal, it went from 0.8 to 1.9 N/m with the mesh and the thickness.", "The moments are sizes, for each element's outermost atoms, however deep those lie. Each is within a sphere whose radius is about 0.4 of its atom's shortest bond, so a change in that bond at the face changes the value by that alone.", "The cut leaves half of one plane on each side, and a face that ends in a whole plane can have very different values.", "The cut breaks 8.1 Bi–O (2.34 Å), 4.0 Ge–O (1.89 Å) and 4.0 Rh–O (1.95 Å) bonds per nm², for the two new faces together.", "The slab is bare and stoichiometric. A learned potential (PET-OMat) chose its cut and starting positions, from which r²SCAN relaxed it. A reconstruction may have been missed, and no other thickness was tried.", "The values leave out spin–orbit coupling.", "The remaining notes are on the crystal's structure and ground state.", "Without a U, r²SCAN can turn an insulating oxide or halide with moments into a metal.", "The magnetic orders were compared without spin–orbit coupling, which is strong on Rh, and can change which is lowest.", "r²SCAN can give a metal moments that are too large, or that the real one lacks, and can choose the wrong order."], "caution": "The crystal's structure or ground state is in some doubt; see the notes after the results.", "values": {"surface_energy_J_per_m2": 0.98, "work_function_eV": 5.3, "tensile_surface_stress_averaged_over_directions_N_per_m": -0.8, "outer_atoms_move_out_from_slab_middle_A": {"O": {"least": -0.09, "greatest": 0.13}, "Bi": -0.11}, "moment_within_spheres_of_topmost_atoms_μB": {"Rh": 0.21}, "their_moment_within_spheres_in_the_crystal_μB": {"Rh": 0.74}}, "structure": {"cell": {"a": 5.073, "c": 9.789}, "sites": [["Bi", "2b", 0, 0, 0], ["Rh", "2c", "1/3", "2/3", 0.25], ["Ge", "2d", "2/3", "1/3", 0.25], ["O", "12i", 0.0088, 0.3766, 0.6415]], "relaxed_in": "r²SCAN", "starting_structure": "a calculated one from the Alexandria database", "slab": {"atoms": 54, "thickness_A": 13.2, "surface_cell": {"a": 5.07, "b": 9.79, "gamma": 90.0}}}, "ground_state": {"method": "r²SCAN", "program": "dft", "energy_above_hull_meV_per_atom": 73, "magnetic_order": "antiferromagnetic"}, "notes_on_the_results": {"notes": ["Another cut of this face gives 0.96 J/m².", "The remaining notes are on the crystal's structure and ground state.", "The Rh ions lie on a symmetry axis and, by a rough count from the net moment, may have their d level partly filled. Uniform strains that split it led to no clearly lower state, but no run started from a Jahn–Teller distortion that alternates from ion to ion. So r²SCAN could have missed a gap that needs such a distortion, or an order of the orbitals or charges."]}, "run_times": {"this_property": ["The learned potential PET-OMat, first guess at the structure, which DFT may not use (18 atoms): 11 s on 4 vCPUs (Intel Xeon).", "The learned potential PET-OMat, screening and relaxations of candidate slabs, 4 runs: from 63 s (at most 96 atoms, 1 face) to 7.5 min (at most 96 atoms, 11 faces) on 16 vCPUs (AMD EPYC), summing to 12 min.", "r²SCAN relaxation in a fixed cell, 5 runs (spin-polarised, cell with vacuum): from 3.9 min (54 atoms, 32 k-points, 7 steps) to 12 min (72 atoms, 40 k-points, 7 steps) on 16 vCPUs (Intel Xeon), summing to 41 min.", "r²SCAN single point, 7 runs (spin-polarised): from 2.7 min (18 atoms, 1,100 k-points) to 14 min (72 atoms, 77 k-points, cell with vacuum) on 16 vCPUs (Intel Xeon), summing to 53 min.", "Together these used 28 vCPU-hours.", "These runs were for 4 cuts of its faces together."]}}